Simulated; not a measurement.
{"formula": "Ti5CoSn3", "space_group": "P6_3/mcm", "property": "Mössbauer parameters", "of": {"nucleus": "119Sn"}, "method": {"name": "r²SCAN", "program": "dft", "known_error": "In our tests its isomer shifts missed 27 measured ones by 0.12 mm/s on average, and its splittings were typically a quarter off, and too large for tin(II)."}, "notes": ["The parameters are for atoms at rest. Velocities are for the γ ray of 23.87 keV. The splitting has the sign of eQVzz, for the excited level's tabulated quadrupole moment Q of −132 mb (Stone, IAEA, INDC(NDS)-0833, 2021).", "The hyperfine field rests on the calculated magnetic order, leaves out its orbital and dipolar parts, and isn't given as a value. At Sb in Pd₂MnSb it was 15% too large (Phys. Rev. C 13, OSTI 7362589).", "The isomer shift is against CaSnO₃ or SnO₂, from the density at the nucleus by a straight line that is fitted to the measured shifts of 27 sites. How well it ranks similar crystals hasn't been tested.", "Spin–orbit coupling is left out, which can move the gradients at and beside Sn. In our tests it moved some heavy elements' by next to nothing, and Bi's in Bi₂Se₃ by over half.", "The gradients are those of the magnetic state, whose order, uneven filling of the orbitals or slight distortion can give a site a gradient or an asymmetry that the structure's symmetry forbids.", "The remaining notes are on the crystal's structure and ground state.", "r²SCAN puts the magnetic metals Cr, Fe and Co too low in energy beside many of their compounds, so one that has been made can seem unstable, most of all where that element is among its competing phases.", "r²SCAN can give a metal moments that are too large, or that the real one lacks, and can choose the wrong order."], "structure": {"cell": {"a": 8.186, "c": 5.485}, "sites": [["Ti", "4d", "1/3", "2/3", 0], ["Ti", "6g", 0.2552, 0, 0.25], ["Co", "2b", 0, 0, 0], ["Sn", "6g", 0.6095, 0, 0.25]], "relaxed_in": "r²SCAN", "starting_structure": "a calculated one from the Materials Project"}, "values": {"sites": {"Sn": {"isomer_shift_mm_per_s": 1.7, "quadrupole_splitting_mm_per_s": 1.05, "Vzz_1e21_V_per_m2": -11.9, "asymmetry": 0.62, "Vzz_axis": "at right angles to c", "contact_hyperfine_field_T": null}}}, "ground_state": {"method": "r²SCAN", "program": "dft", "energy_above_hull_meV_per_atom": 10, "magnetic_order": "ferrimagnetic"}, "notes_on_the_results": {"notes": ["At Sn the calculation gives a contact hyperfine field of +12.1 T, counted as positive along the crystal's net spin moment.", "By Löwdin's projections, Sn's valence shell holds 1.39 s and 3.28 p electrons, of which the p orbital along the axis of Vzz holds 1.17 electrons, and the two across it 1.06 each on average. These counts move charge from anions to cations, so they compare only between sites with like neighbours, and to about 0.03 electron. In our tests an imbalance of under 0.2 electron followed the gradient poorly. In a few test crystals an s electron was worth about +3.6 mm/s of shift, and a p electron −0.4."]}, "run_times": {"this_property": ["r²SCAN single point with electric field gradients, 2 runs (18 atoms, spin-polarised): 51 s (324 k-points) and 94 s (768 k-points) on 16 vCPUs (AMD EPYC).", "r²SCAN single point (18 atoms, 360 k-points, spin-polarised): 72 s on 16 vCPUs (AMD EPYC).", "Together these used 58 vCPU-minutes."]}}